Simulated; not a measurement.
{"formula": "Ba4MnGa2S6F4", "space_group": "Cmce", "property": "phonon spectrum", "method": {"name": "harmonic phonons by finite displacements in r²SCAN", "program": "The DFT code for the forces and phonopy 4.13 for the interpolation, with our own scripts for the force constants and sums", "known_error": "In our tests of r²SCAN on magnetic insulators, mostly with a U, the highest optical frequency at Γ, without any longitudinal shift, was typically 1% from the measured one and at worst 35% (17 crystals), and the entropy, which lacks the spins' part, up to 22% too low (4)."}, "notes": ["The force constants are from frozen waves at 8 distinct wavevectors, on a superlattice that is at least 12 Å across.", "Its magnetic state has less symmetry than its space group, as has any distortion that comes with it, which can split modes, and where it makes two kinds of one named point, the softer is listed.", "The LO–TO splitting is from Born charges and ε∞ found by perturbation theory with PBEsol+U, on the crystal as relaxed in PBEsol+U, with a U of 3.9 eV on Mn, so the longitudinal modes and the highest frequency are less sure than the rest.", "The optical frequencies at Γ are without the shift of the longitudinal modes.", "The sums over the modes are given whether or not the crystal survives to each temperature, and leave out anharmonicity, thermal expansion and the spins' part.", "An instability between the calculated wavevectors could be missed, as could a weak one to a uniform strain.", "The Debye temperature is that of a Debye spectrum with the same mean frequency, and can lie far from the usual one, which rests on the sound waves.", "The dispersion's lines are in the reciprocal axes of the conventional cell, and run from Γ up to the wave that doubles the primitive cell. A point with * is interpolated, which is least sure for the lowest branches, and can make a real mode imaginary. At ζ = 0 the longitudinal modes have their shift for that direction. The moments make some equivalent directions unlike. Each line is only one of those, and its indices don't say which. Only the lowest and the highest modes are listed, and … stands for the rest.", "Wavevectors q are in the reciprocal axes of the conventional cell.", "The remaining notes are on the crystal's structure and ground state.", "r²SCAN can choose the wrong magnetic order, or give one to a crystal that really has none."], "caution": "The crystal's structure or ground state is in some doubt; see the notes after the results.", "structure": {"cell": {"a": 18.794, "b": 6.157, "c": 12.826}, "sites": [["Ba", "16g", 0.1724, 0.2341, 0.3744], ["Mn", "4a", 0, 0, 0], ["Ga", "8f", 0, 0.1438, 0.6737], ["S", "8f", 0, 0.2305, 0.3431], ["S", "16g", 0.1, 0.2235, 0.1029], ["F", "8d", 0.2475, 0, 0], ["F", "8e", 0.25, 0.4827, 0.25]], "relaxed_in": "r²SCAN", "starting_structure": "a measured one from the Crystallography Open Database"}, "values": {"has_imaginary_modes": false, "highest_frequency_cm-1": 407, "optical_frequencies_at_gamma_cm-1": [49, 53, 59, 61, 65, 68, 69, 72, 74, 80, 84, 84, 84, 84, 84, 85, 85, 87, 89, 94, 97, 97, 98, 106, 109, 109, 112, 113, 115, 122, 122, 129, 131, 133, 138, 141, 144, 146, 147, 151, 153, 156, 159, 163, 164, 165, 171, 176, 177, 181, 181, 185, 187, 188, 188, 193, 194, 198, 198, 200, 200, 200, 203, 203, 205, 206, 207, 209, 209, 210, 211, 217, 226, 227, 235, 248, 256, 262, 270, 272, 273, 274, 279, 305, 305, 331, 332, 336, 336, 338, 359, 359, 369, 369, 370, 370, 376, 386, 396], "highest_longitudinal_frequency_at_gamma_cm-1": 405, "frequencies_at_zone_boundary_cm-1": {"q = (0, 0, 1/2)": [32, 32, 32, 32, 48, 48, 66, 66, 70, 70, 74, 74, 80, 80, 82, 82, 82, 82, 89, 89, 90, 90, 92, 92, 95, 95, 96, 96, 112, 112, 123, 123, 124, 124, 133, 133, 139, 139, 141, 141, 150, 150, 151, 151, 154, 154, 164, 164, 172, 172, 178, 178, 180, 180, 187, 187, 193, 193, 194, 194, 197, 197, 199, 199, 200, 200, 204, 204, 205, 205, 211, 211, 214, 214, 226, 226, 242, 242, 253, 253, 265, 265, 276, 276, 277, 277, 305, 305, 332, 332, 338, 338, 357, 357, 370, 370, 370, 370, 373, 373, 391, 391], "q = (1, 0, 1/2)": [36, 36, 49, 49, 55, 55, 59, 59, 66, 66, 72, 72, 80, 80, 83, 83, 84, 84, 90, 90, 92, 92, 92, 92, 97, 97, 103, 103, 107, 107, 118, 118, 122, 122, 133, 133, 138, 138, 143, 143, 149, 149, 154, 154, 155, 155, 163, 163, 167, 167, 178, 178, 178, 178, 181, 181, 193, 193, 194, 194, 197, 197, 198, 198, 202, 202, 203, 203, 208, 208, 210, 210, 213, 213, 226, 226, 243, 243, 247, 247, 270, 270, 276, 276, 281, 281, 305, 305, 332, 332, 338, 338, 353, 353, 363, 363, 370, 370, 374, 374, 399, 399], "q = (1, 0, 0)": [39, 40, 44, 47, 48, 62, 64, 65, 65, 66, 69, 70, 76, 77, 80, 80, 83, 87, 88, 89, 90, 92, 94, 95, 96, 99, 108, 108, 110, 112, 117, 120, 125, 125, 126, 127, 134, 134, 139, 146, 147, 149, 153, 156, 157, 159, 161, 163, 165, 169, 176, 177, 180, 181, 181, 186, 187, 188, 193, 196, 198, 199, 200, 200, 202, 202, 203, 206, 208, 209, 209, 210, 210, 217, 227, 228, 229, 237, 248, 256, 265, 270, 272, 273, 281, 304, 305, 328, 331, 332, 334, 336, 338, 355, 360, 366, 369, 370, 372, 376, 392, 407], "q = (1/2, 1/2, 0)": [57, 57, 60, 60, 64, 64, 67, 67, 69, 69, 73, 73, 75, 75, 81, 81, 86, 86, 89, 89, 92, 92, 97, 97, 101, 101, 106, 106, 111, 111, 117, 117, 121, 121, 125, 125, 138, 139, 139, 139, 144, 144, 149, 149, 159, 159, 160, 160, 164, 164, 172, 172, 184, 184, 192, 192, 194, 194, 203, 203, 204, 204, 206, 206, 208, 208, 213, 213, 219, 219, 220, 220, 221, 221, 226, 226, 227, 227, 253, 253, 259, 259, 263, 263, 265, 265, 324, 324, 329, 329, 336, 336, 338, 338, 365, 365, 370, 370, 373, 373, 385, 385], "q = (1/2, 1/2, 1/2)": [58, 58, 59, 59, 64, 64, 66, 66, 69, 69, 74, 74, 78, 78, 82, 82, 83, 83, 88, 88, 94, 94, 96, 96, 101, 101, 104, 104, 114, 114, 118, 118, 122, 122, 125, 125, 136, 136, 138, 138, 142, 142, 143, 143, 161, 161, 165, 165, 166, 166, 173, 173, 179, 179, 197, 197, 199, 199, 199, 199, 202, 202, 207, 207, 209, 209, 213, 213, 214, 214, 221, 221, 221, 221, 226, 226, 227, 227, 258, 258, 259, 259, 261, 261, 263, 263, 325, 325, 329, 329, 336, 336, 337, 337, 365, 365, 370, 370, 374, 374, 385, 385]}, "dispersion_cm-1": {"(ζ, 0, 0)": {"ζ = 0": [0, 0, 0, 49, 53, 59, 61, 65, 68, 69, 72, 74, 80, 84, 84, 84, 84, 84, 85, "…", 370, 370, 376, 386, 405], "ζ = 1/2*": [22, 23, 38, 51, 54, 59, 60, 62, 62, 65, 71, 74, 78, 79, 81, "…", 370, 371, 376, 390, 406], "ζ = 1": [39, 40, 44, 47, 48, 62, 64, 65, 65, 66, 69, 70, 76, 77, 80, "…", 370, 372, 376, 392, 407]}, "(0, ζ, 0)": {"ζ = 0": [0, 0, 0, 49, 53, 59, 61, 65, 68, 70, 72, 74, 80, 84, 84, 84, 84, 84, 85, "…", 370, 376, 380, 386, 396], "ζ = 1/2*": [54, 56, 61, 61, 62, 64, 66, 68, 69, 69, 73, 75, 78, 79, 80, "…", 371, 372, 373, 385, 386], "ζ = 1": [39, 40, 44, 47, 48, 62, 64, 65, 65, 66, 69, 70, 76, 77, 80, "…", 370, 372, 376, 392, 407]}, "(0, 0, ζ)": {"ζ = 0": [0, 0, 0, 49, 53, 59, 61, 65, 69, 70, 72, 74, 80, 84, 84, 84, 84, 85, 85, "…", 370, 370, 376, 386, 396], "ζ = 1/4*": [16, 16, 26, 44, 47, 58, 64, 66, 71, 72, 73, 73, 76, 81, 81, 83, "…", 370, 370, 371, 375, 388, 395], "ζ = 1/2": [32, 32, 32, 32, 48, 48, 66, 66, 70, 70, 74, 74, 80, 80, 82, 82, 83, 83, 89, 89, 90, 90, 92, 92, 95, 95, 96, 96, 112, 112, "…", 357, 357, 370, 370, 370, 370, 373, 373, 391, 391]}}, "density_of_states": {"bin_width_cm-1": 25, "percent_of_modes": [0, 2, 9, 14, 8, 8, 9, 9, 14, 4, 6, 1, 2, 6, 6, 2, 0]}, "mean_frequency_cm-1": 184, "mean_frequency_by_element_cm-1": {"Ba": 98, "Mn": 123, "Ga": 186, "S": 226, "F": 221}, "debye_temperature_of_the_mean_frequency_K": 352, "widest_gap_cm-1": 0, "zero_point_energy_meV_per_atom": 34.2, "vibrational_free_energy_meV_per_atom": {"50 K": 34, "100 K": 30, "200 K": 11, "298 K": -18, "600 K": -149, "1000 K": -382}, "vibrational_entropy_J_per_K_mol_atoms": {"50 K": 3.6, "100 K": 11.1, "200 K": 23.8, "298 K": 32.6, "600 K": 49.4, "1000 K": 61.9}, "isochoric_heat_capacity_J_per_K_mol_atoms": {"50 K": 7.0, "100 K": 14.8, "200 K": 21.1, "298 K": 23.1, "600 K": 24.4, "1000 K": 24.8}, "isochoric_specific_heat_at_298_K_J_per_g_K": 0.387, "mean_on_site_force_constant_N_per_m": {"Ba": 92, "Mn": 56, "Ga": 192, "S": 116, "F": 57}, "rms_displacement_along_one_axis_at_298_K_Å": {"Ba": 0.098, "Mn": 0.116, "Ga": 0.094, "S": 0.106, "F": 0.113}, "rms_displacement_along_one_axis_at_0_K_Å": {"Ba": 0.039, "Mn": 0.053, "Ga": 0.043, "S": 0.055, "F": 0.066}, "rms_displacement_by_axis_at_298_K_Å": {"Ba": {"a": 0.098, "b": 0.094, "c": 0.101}, "Mn": {"a": 0.124, "b": 0.115, "c": 0.107}, "Ga": {"a": 0.097, "b": 0.089, "c": 0.096}, "S": {"a": 0.111, "b": 0.097, "c": 0.109}, "F": {"a": 0.114, "b": 0.11, "c": 0.115}}}, "ground_state": {"method": "r²SCAN", "program": "dft", "energy_above_hull_meV_per_atom": 0, "magnetic_order": "antiferromagnetic"}, "notes_on_the_results": {"notes": ["The zone's boundary is listed only where a wave doubles the cell. The softest mode there has 62% of its kinetic energy on Ba, 17% on S and 11% on Ga, and moves the atoms mostly along a.", "The spectrum has no gap wider than 6 cm⁻¹.", "The forces are those of its calculated antiferromagnetic order at 0 K.", "The remaining notes are on the crystal's structure and ground state.", "Without a U, the gap in r²SCAN of a compound with moments on an open d shell can be several times too narrow."]}, "run_times": {"this_property": ["r²SCAN single point, 460 runs (spin-polarised): from 52 s (68 atoms, 16 k-points) to 8.3 min (136 atoms, 8 k-points) on 16 vCPUs, summing to 20 h.", "PBEsol+U single point, 2 runs (68 atoms, spin-polarised): 25 s (6 k-points) and 66 s (24 k-points) on 16 vCPUs (AMD EPYC).", "PBEsol+U relaxation (68 atoms, 6 k-points, spin-polarised, 5 steps): 62 s on 16 vCPUs (AMD EPYC).", "PBEsol+U single point with band energies, 3 runs (68 atoms, 24 k-points, spin-polarised): from 2.3 min (bands at 10 k-points) to 3.4 min (bands at 29 k-points) on 16 vCPUs (AMD EPYC), summing to 8.9 min.", "PBEsol+U DFPT permittivity and Born charges with their ground state (68 atoms, 12 k-points, spin-polarised): 65 min on 32 vCPUs (AMD EPYC).", "phonopy, phonon spectrum and thermal properties from given force constants (34 atoms): 8 s on 4 vCPUs (AMD EPYC).", "phonopy, phonon density of states from given force constants (34 atoms): 3 s on 4 vCPUs (AMD EPYC).", "phonopy, phonon dispersion from given force constants (34 atoms): 3 s on 4 vCPUs (AMD EPYC).", "Together these used 353 vCPU-hours."]}}